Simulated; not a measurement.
{"formula": "BaTi(BO3)2", "space_group": "R-3", "property": "point defect", "of": {"defect": "F on O's site"}, "method": {"name": "HSE06 supercell at one k-point, with the atoms held where r²SCAN left them after a search in PBEsol, and corrected for its size", "program": "VASP 6.6.1, with our DFT code for the band gap and the permittivities, and pydefect 0.10.1 for the correction"}, "notes": ["Charges from +1 to −1 were calculated, in a supercell of 80 atoms whose images lie 10.1 Å apart. There, at one mean-value k-point, away from Γ, VASP relaxed nine defect structures with PBEsol, and then, with r²SCAN, the best at each charge that the defect held. A relaxation stops, often at its first step in the second functional, once it is predicted to gain under 4 meV more in the first or 8 meV in the second, and that gain is counted. One that runs out of steps may have up to 50 meV left. The size correction (after Kumagai and Oba) uses a static permittivity of 15.0 to 17.6 by axis.", "Only the nearest neighbours are listed, so longer bonds may be left out.", "In such a compound of Ti, HSE06's gap may be too wide as well as too narrow, and the levels' depths err with it.", "The remaining notes are on the crystal's structure and ground state.", "The gap in r²SCAN is typically 20 to 30% too narrow, by our tests."], "caution": "Some of these results are doubtful; see the notes after them.", "structure": {"cell": {"a": 5.039, "c": 16.418}, "sites": [["Ba", "3a", 0, 0, 0], ["Ti", "3b", 0, 0, 0.5], ["B", "6c", 0, 0, 0.2339], ["O", "18f", 0.0239, 0.4671, 0.9035]], "relaxed_in": "r²SCAN", "starting_structure": "a measured one from the Crystallography Open Database"}, "values": {"host_band_gap_eV": 4.24, "stable_charges": [1, 0], "further_charges_may_be_stable": true, "transition_levels": [{"charges": "+1/0", "above_valence_band_eV": 3.5, "below_conduction_band_eV": 0.73}]}, "ground_state": {"method": "r²SCAN", "program": "our DFT code", "energy_above_hull_meV_per_atom": 0, "magnetic_order": "none"}, "notes_on_the_results": {"notes": ["The perfect crystal gains by a distortion that a defect or a carrier set off in another calculation, so it is probably unstable at 0 K, and these numbers are for the undistorted form.", "VASP then ran HSE06 on three of the defect's structures and on the perfect cell, with the atoms held. Those are the states that were stable in r²SCAN or might become so, and the hybrid hasn't tested any other charge. The valence-band top is the perfect cell's highest level, moved by r²SCAN's step from its k-point to the true top, and the gap of 4.2 eV is HSE06's by our DFT code.", "As the Fermi level rises through the gap, the defect's charge goes from +1 to 0. (+1/0) lies 3.50 eV above the valence-band top and 0.73 eV below the conduction-band bottom. No negative state was found to be stable in the gap (but no starting structure put a second electron into the first one's distortion).", "Counting from the valence-band top, the study from r²SCAN's energies, in the same gap, has (+1/0) at 3.23 eV. That study's energy at a charge of 0 isn't plain r²SCAN's, whose self-interaction tends to spread a carrier. The trapped electron's energy is taken from its orbital, as calculated in the same structure without that carrier.", "At a charge of +1, it has 1 B at 1.44 Å, where O had 1 B at 1.37 Å and 1 Ti at 1.95 Å (of which 1 Ti is now 2.28 Å away). At a charge of 0, with one unpaired electron and 94% of the atoms' spin on one Ti, it has 1 B at 1.44 Å and 1 Ti at 2.22 Å, where O had 1 B at 1.37 Å and 1 Ti at 1.95 Å.", "With self-interaction taken out, the study in r²SCAN traps an electron 1.01 eV from the conduction-band bottom, at a charge of 0. Methods can differ by half an eV or more on such a carrier, even on one structure.", "At a charge of −1 the extra electrons spread widely from each of the search's usual starting structures that settled in PBEsol, whose conduction band lies too low. So three distorted starting structures were relaxed again at a k-point where that band lies 0.14 eV higher. None gave a settled structure with those electrons localised in the gap. A DX centre isn't ruled out."], "on_the_method": {"known_error": "Twenty donors' levels were 0.13 eV from measured ones on average, but the eight deeper than 0.1 eV were 0.3 off and the worst 1.2."}}, "run_times": {"this_property": ["Our DFT code, r²SCAN single point (10 atoms, 81 k-points): 4 s on 4 vCPUs (Intel Xeon 6975P-C).", "Our DFT code, HSE06 single point with band energies (10 atoms, 81 k-points, bands at 1 k-point): 4.9 min on 16 vCPUs (AMD EPYC).", "Our DFT code, r²SCAN single point with band energies (10 atoms, 196 k-points, bands at 4 k-points): 7 s on 4 vCPUs (AMD EPYC).", "Our DFT code, r²SCAN DFPT Γ-point phonons, permittivity and Born charges with their ground state (10 atoms, 162 k-points, further k-points of its own for the field's response): 4 s on one H100 GPU.", "pydefect, finite-size charge corrections, 12 runs: 2 to 3 s each on 4 vCPUs, summing to 26 s.", "Its runs, timed or not, include those on the perfect crystal, and the semilocal search for the defect's structures."]}}